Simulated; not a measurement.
{"series": "Scattering at the faces of Al3Sc (L12), flat and bare", "what_changes": "the face", "about": "These values are gathered from the members' own records, and the series may have further members that aren't given here. A pair of members is compared in the methods that have both. The methods disagree on it if two put it in opposite orders, each by more than any stated margin, and it's otherwise too close to tell if one is within that margin. Signs are counted likewise. A percentage is null where the mean size is within the margin. Agreement between methods doesn't show that they're right.", "quantities": [{"quantity": "drift_lost", "methods_and_checks": ["Plane-wave PAW DFT in the DFT code gave the probabilities with which the face reflects each Bloch state at the Fermi level of a half-infinite crystal into each other one. Boltzmann's equation then gave what that costs a current along the face, with the crystal's own band velocities and one mean free path for all states. Nothing is fitted. Each face is flat, and was relaxed in r²SCAN in its smallest repeat. All methods share those structures. Faces and their endings were chosen by their geometry, and not by their energies. drift_lost is 0 for a face that keeps every electron's velocity along it, and 1 for a diffuse one, and it passes 1 where electrons are turned back. One minus it is the specularity that gives a thick film the same resistivity under Fuchs' boundary condition on this crystal's own Fermi surface. That isn't the one that the free-electron formula would fit, nor the share that keeps its wavevector. The added resistivity times the thickness is for one such face on a film that is much thicker than the mean free path, and doesn't depend on that path. Both are means over the current's directions in the face, unless one is named. A point defect's cross-section is the rise in drift_lost over the flat bare face's, times the area for each defect. The atoms are frozen. Left out are roughness on scales beyond the cell, any conduction by surface states or by a covering layer itself, collisions while an electron lingers at the face, and a thin film's own quantised bands. This method missed its lab check. The main method differed from 14 measured rises in resistivity of thin single-crystal films, of 6 elemental metals, by a factor of 1.8 on average (all too low), with a guessed roughness or cover and the other face diffuse. In the one magnet it was over fourfold too low. It differed from 12 measured effects of covering or roughening a face by a factor of 2.0 on average, and on differences between one metal's covers did hardly better than predicting none. Nearly all of those measurements are from one laboratory. No compound has a firm check. Earlier calculations of scattering at faces missed too. For adsorbates in eight small cells, a cutoff of 570 eV, a thicker slab and a denser self-consistent mesh each moved drift_lost by at most 1.5%, four times the summed k-points by at most 3% (but one bare face's by 7%), and a deeper and finer relaxation by at most 6%. Cells 1.5 times as wide moved it by at most 3% for four rough faces and by +13% for an oxidised one, and raised four lone adsorbates' cross-sections by 0 to 23%. A smearing of 0.2 eV can itself change a face's reflections. Quantum wave packets, in tight-binding models fitted to DFT, were run on wide unrelaxed films 4 to 10 nm thick, with a lifetime of 15 fs. Their rise over the bulk's resistivity was the following multiple of this model's for the same finite film: 1.07 to 1.4 for rough Cu(111) and Cu(100), 1.4 to 1.6 for rough Rh(111), 1.6 to 2.4 for rough Mo(100), 0.8 to 0.9 for flat Cu(111), 1.2 to 1.3 for flat Rh(111), and 1.6 to 1.9 for flat Mo(100). On flat Cu(100) they gave a rise of 2 to 4%, where this model gives under 0.5%."], "members": [{"member": "Al3Sc(100), ending in Al", "r²SCAN": 0.013, "PBEsol": 0.014, "LAK": 0.013}, {"member": "Al3Sc(100), ending in Al and Sc", "r²SCAN": 0.004, "PBEsol": 0.005, "LAK": 0.004}, {"member": "Al3Sc(110), ending in Al", "r²SCAN": 0.14, "PBEsol": 0.14, "LAK": 0.146}, {"member": "Al3Sc(110), ending in Al and Sc", "r²SCAN": 0.16, "PBEsol": 0.172, "LAK": 0.158}, {"member": "Al3Sc(210), ending in Al", "r²SCAN": 0.638, "PBEsol": 0.655, "LAK": 0.647}, {"member": "Al3Sc(210), ending in Al and Sc", "r²SCAN": 0.634, "PBEsol": 0.632, "LAK": 0.633}, {"member": "Al3Sc(211), ending in Al", "r²SCAN": 0.643, "PBEsol": 0.65, "LAK": 0.646}], "agreement": {"margin": 0.02, "all methods": {"on_each_member's_sign": {"agree": 5, "disagree": 0, "too_close_to_tell": 2}, "on_each_pair's_order": {"agree": 16, "disagree": 0, "too_close_to_tell": 5}}, "PBEsol against r²SCAN": {"on_each_member's_sign": {"agree": 5, "disagree": 0, "too_close_to_tell": 2}, "on_each_pair's_order": {"agree": 16, "disagree": 0, "too_close_to_tell": 5}, "mean_difference": 0.00514, "mean_absolute_difference_as_percent_of_the_mean_size": 1.8, "mean_absolute_difference_in_changes_between_members_as_percent_of_their_mean_size": 2.4}, "LAK against r²SCAN": {"on_each_member's_sign": {"agree": 5, "disagree": 0, "too_close_to_tell": 2}, "on_each_pair's_order": {"agree": 16, "disagree": 0, "too_close_to_tell": 5}, "mean_difference": 0.00214, "mean_absolute_difference_as_percent_of_the_mean_size": 0.9, "mean_absolute_difference_in_changes_between_members_as_percent_of_their_mean_size": 1.4}}}, {"quantity": "one face's added resistivity times the film's thickness, in µΩ cm nm", "methods_and_checks": ["Plane-wave PAW DFT in the DFT code gave the probabilities with which the face reflects each Bloch state at the Fermi level of a half-infinite crystal into each other one. Boltzmann's equation then gave what that costs a current along the face, with the crystal's own band velocities and one mean free path for all states. Nothing is fitted. Each face is flat, and was relaxed in r²SCAN in its smallest repeat. All methods share those structures. Faces and their endings were chosen by their geometry, and not by their energies. drift_lost is 0 for a face that keeps every electron's velocity along it, and 1 for a diffuse one, and it passes 1 where electrons are turned back. One minus it is the specularity that gives a thick film the same resistivity under Fuchs' boundary condition on this crystal's own Fermi surface. That isn't the one that the free-electron formula would fit, nor the share that keeps its wavevector. The added resistivity times the thickness is for one such face on a film that is much thicker than the mean free path, and doesn't depend on that path. Both are means over the current's directions in the face, unless one is named. A point defect's cross-section is the rise in drift_lost over the flat bare face's, times the area for each defect. The atoms are frozen. Left out are roughness on scales beyond the cell, any conduction by surface states or by a covering layer itself, collisions while an electron lingers at the face, and a thin film's own quantised bands. This method missed its lab check. The main method differed from 14 measured rises in resistivity of thin single-crystal films, of 6 elemental metals, by a factor of 1.8 on average (all too low), with a guessed roughness or cover and the other face diffuse. In the one magnet it was over fourfold too low. It differed from 12 measured effects of covering or roughening a face by a factor of 2.0 on average, and on differences between one metal's covers did hardly better than predicting none. Nearly all of those measurements are from one laboratory. No compound has a firm check. Earlier calculations of scattering at faces missed too. For adsorbates in eight small cells, a cutoff of 570 eV, a thicker slab and a denser self-consistent mesh each moved drift_lost by at most 1.5%, four times the summed k-points by at most 3% (but one bare face's by 7%), and a deeper and finer relaxation by at most 6%. Cells 1.5 times as wide moved it by at most 3% for four rough faces and by +13% for an oxidised one, and raised four lone adsorbates' cross-sections by 0 to 23%. A smearing of 0.2 eV can itself change a face's reflections. Quantum wave packets, in tight-binding models fitted to DFT, were run on wide unrelaxed films 4 to 10 nm thick, with a lifetime of 15 fs. Their rise over the bulk's resistivity was the following multiple of this model's for the same finite film: 1.07 to 1.4 for rough Cu(111) and Cu(100), 1.4 to 1.6 for rough Rh(111), 1.6 to 2.4 for rough Mo(100), 0.8 to 0.9 for flat Cu(111), 1.2 to 1.3 for flat Rh(111), and 1.6 to 1.9 for flat Mo(100). On flat Cu(100) they gave a rise of 2 to 4%, where this model gives under 0.5%."], "members": [{"member": "Al3Sc(100), ending in Al", "r²SCAN": 0.36, "PBEsol": 0.37, "LAK": 0.35}, {"member": "Al3Sc(100), ending in Al and Sc", "r²SCAN": 0.1, "PBEsol": 0.12, "LAK": 0.1}, {"member": "Al3Sc(110), ending in Al", "r²SCAN": 3.45, "PBEsol": 3.44, "LAK": 3.61}, {"member": "Al3Sc(110), ending in Al and Sc", "r²SCAN": 3.97, "PBEsol": 4.25, "LAK": 3.92}, {"member": "Al3Sc(210), ending in Al", "r²SCAN": 16.32, "PBEsol": 16.72, "LAK": 16.55}, {"member": "Al3Sc(210), ending in Al and Sc", "r²SCAN": 16.21, "PBEsol": 16.14, "LAK": 16.17}, {"member": "Al3Sc(211), ending in Al", "r²SCAN": 15.34, "PBEsol": 15.42, "LAK": 15.44}], "agreement": {"margin": 0.3, "all methods": {"on_each_member's_sign": {"agree": 6, "disagree": 0, "too_close_to_tell": 1}, "on_each_pair's_order": {"agree": 19, "disagree": 0, "too_close_to_tell": 2}}, "PBEsol against r²SCAN": {"on_each_member's_sign": {"agree": 6, "disagree": 0, "too_close_to_tell": 1}, "on_each_pair's_order": {"agree": 19, "disagree": 0, "too_close_to_tell": 2}, "mean_difference": 0.101, "mean_absolute_difference_as_percent_of_the_mean_size": 1.6, "mean_absolute_difference_in_changes_between_members_as_percent_of_their_mean_size": 2.2}, "LAK against r²SCAN": {"on_each_member's_sign": {"agree": 6, "disagree": 0, "too_close_to_tell": 1}, "on_each_pair's_order": {"agree": 19, "disagree": 0, "too_close_to_tell": 2}, "mean_difference": 0.0557, "mean_absolute_difference_as_percent_of_the_mean_size": 1.1, "mean_absolute_difference_in_changes_between_members_as_percent_of_their_mean_size": 1.5}}}]}